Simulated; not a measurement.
{"formula": "NaGaThCl6", "space_group": "P4_2nm", "property": "band gap", "method": {"name": "HSE06, without phonons or spin–orbit coupling, but for the values that name the coupling", "program": "dft"}, "notes": ["HSE06's band edges were sought on its k-mesh, at points where the ground state's bands lie at or near their edges, and where its own levels pointed to a narrower gap. So a place that symmetry doesn't fix is usually taken from those bands, and is only rough.", "The change that spin–orbit coupling makes to the gap is from HSE06 made self-consistent with it.", "Coordinates of k are in the reciprocal axes of the conventional cell."], "values": {"band_gap_eV": 4.65, "gap_type": "direct", "valence_top_at": "near k = (0.48, 0, 0)", "conduction_bottom_at": "near k = (0.48, 0, 0)", "least_direct_gap_eV": 4.65, "band_gap_with_spin_orbit_eV": 4.62, "least_direct_gap_with_spin_orbit_eV": 4.62}, "structure": {"cell": {"a": 6.562, "c": 12.738}, "sites": [["Na", "2a", 0, 0, 0], ["Ga", "2a", 0, 0, 0.3319], ["Th", "2a", 0, 0, 0.6666], ["Cl", "4c", 0.1885, 0.1885, 0.8277], ["Cl", "4c", 0.2005, 0.2005, 0.5142], ["Cl", "4c", 0.2099, 0.2099, 0.1578]], "relaxed_in": "r²SCAN+rVV10", "starting_structure": "a calculated one from the Alexandria database"}, "ground_state": {"method": "r²SCAN+rVV10", "program": "dft", "energy_above_hull_meV_per_atom": 102, "band_gap_eV": 3.69, "band_gap_with_spin_orbit_eV": 3.59, "magnetic_order": "none"}, "notes_on_the_results": {"notes": ["The valence bands are as high at a point near k = (0.5, 0.02, 0.5), to within 0.01 eV."], "on_the_method": {"known_error": "In our tests on ten ionic halides to which it gave 4 to 6 eV, HSE06 was 1.1 to 2.6 eV narrower than the measured band gap."}}, "run_times": {"this_property": ["HSE06 single point with band energies, 2 runs (18 atoms, 8 k-points): 30 s (bands at 3 k-points) and 49 s (bands at 6 k-points) on 16 vCPUs (Intel Xeon).", "HSE06+SOC single point with band energies (18 atoms, 8 k-points, bands at 3 k-points): 2.3 min on 32 vCPUs (Intel Xeon).", "Together these used 96 vCPU-minutes."]}}